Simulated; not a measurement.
{"formula": "C11H12NO5P", "space_group": "P2_1", "property": "relaxed structure and formation energy", "method": {"name": "r²SCAN+rVV10", "program": "dft", "known_error": "On molecular and organic crystals with hydrogen in our tests, none with a Hubbard U, it put 14 formation energies 0.1 eV per atom below their measured enthalpies, and made volumes 5% too small, on average. Its competing phases and elements may have used any of our builds. Put on one zero, their energies agreed within 0.13 meV per atom in nine of ten, but about one magnetic run in fifty ended in another state."}, "notes": ["The hull is built from a list of measured and predicted phases of these elements, in the same method. Most of those were relaxed by a learned potential and then loosely by DFT, which in a few left the potential's cell as it was.", "The formation energy leaves out zero-point energy, which matters with so much hydrogen.", "The cohesive energy is relative to free atoms, and not to free molecules.", "An organic compound can lie far above the hull and still keep, since its bonds change only over high barriers.", "The groups are judged by their atoms' distances, and leave out bonds to metals.", "A label such as C1 counts that element's sites, in the structure's order.", "The formation energy is relative to graphite, H₂ molecules, black P (measured enthalpies usually start from red P or else from white P, which lies higher), O₂ molecules and N₂ molecules.", "Our list of phases has no other structure of this formula, so none was compared.", "In a crystal of molecules, the gap in r²SCAN+rVV10 was typically 35 to 45% narrower than by G₀W₀ in our tests."], "values": {"formation_energy_eV_per_atom": -0.363, "energy_above_hull_meV_per_atom": 305, "cohesive_energy_eV_per_atom": 4.88, "band_gap_eV": 3.47, "gap_is_direct": true, "least_direct_gap_eV": 3.47, "density_g_per_cm3": 1.6, "volume_Å3_per_atom": 9.31, "magnetic_order": "none", "covalent_groups_of_non_metals_per_formula_unit": {"C11H12NO5P": 1}, "dimensions_of_bonding": 0, "is_polar": true, "nearest_neighbours_Å": {"C–H": 1.08, "C–O": 1.21, "C–N": 1.34, "C–C": 1.39, "P–O": 1.63}, "neighbours": {"C1, C3, C8 and C11": "2 H at 1.09 to 1.10 Å (108 to 110° apart), 1 O at 1.44 to 1.45 Å and 1 C at 1.52 to 1.53 Å (O–C–C 109 to 111°)", "C2": "4 C (1 at 1.52 and 3 at 1.53 Å)", "C4": "3 C (2 at 1.39 and 1 at 1.49 Å)", "C5 and C10": "1 H at 1.08 Å and 2 C at 1.39 Å (C–C–C 118 to 119°)", "C6 and C7": "1 H at 1.09 Å, 1 N at 1.34 Å and 1 C at 1.39 Å (N–C–C 123 to 124°)", "C9": "2 O at 1.21 and 1.34 Å (123° apart) and 1 C at 1.49 Å", "H1, H2, H3, H4, H5, H6, H7, H8, H9, H10, H11 and H12": "1 C at 1.08 to 1.10 Å", "P": "3 O at 1.63 Å", "O1": "2 C at 1.34 and 1.44 Å (115° apart)", "O2, O3 and O5": "1 C at 1.45 Å and 1 P at 1.63 Å (C–O–P 116 to 117°)", "O4": "1 C at 1.21 Å", "N": "2 C at 1.34 Å (118° apart)"}, "lowest_mixture_of_other_formulas": [{"formula": "NH4H2PO4", "space_group": "Fdd2", "share_of_atoms": 0.4, "formation_energy_eV_per_atom": -1.296, "structure_is_from": "the Materials Project"}, {"formula": "C", "share_of_atoms": 0.333}, {"formula": "CH4", "space_group": "I-43m", "share_of_atoms": 0.167, "formation_energy_eV_per_atom": -0.258, "structure_is_from": "the Materials Project"}, {"formula": "H2O", "space_group": "R-3", "share_of_atoms": 0.1, "formation_energy_eV_per_atom": -1.067, "structure_is_from": "the Materials Project"}], "energy_above_that_mixture_meV_per_atom": 305}, "structure": {"cell": {"a": 6.138, "b": 10.006, "c": 9.225, "beta": 99.51}, "sites": [["C", "2a", 0.0069, 0, 0.4059], ["C", "2a", 0.0929, 0.1356, 0.3639], ["C", "2a", 0.0992, 0.7118, 0.7226], ["C", "2a", 0.0949, 0.0593, 0.8512], ["C", "2a", 0.127, 0.5945, 0.1845], ["C", "2a", 0.1865, 0.7259, 0.1601], ["C", "2a", 0.1697, 0.2839, 0.9332], ["C", "2a", 0.189, 0.2068, 0.5067], ["C", "2a", 0.1802, 0.9238, 0.8249], ["C", "2a", 0.2458, 0.1563, 0.9113], ["C", "2a", 0.2739, 0.114, 0.2699], ["H", "2a", 0.0762, 0.4464, 0.6906], ["H", "2a", 0.0625, 0.22, 0.576], ["H", "2a", 0.1075, 0.5131, 0.5159], ["H", "2a", 0.1629, 0.66, 0.8255], ["H", "2a", 0.2336, 0.7229, 0.6596], ["H", "2a", 0.2508, 0.5223, 0.2305], ["H", "2a", 0.2093, 0.054, 0.1734], ["H", "2a", 0.2588, 0.3034, 0.4845], ["H", "2a", 0.2841, 0.3607, 0.9818], ["H", "2a", 0.3571, 0.7576, 0.1901], ["H", "2a", 0.3364, 0.2094, 0.2366], ["H", "2a", 0.4189, 0.1311, 0.941], ["P", "2a", 0.4303, 0.9888, 0.5136], ["O", "2a", 0.0225, 0.8424, 0.7567], ["O", "2a", 0.1884, 0.9176, 0.4753], ["O", "2a", 0.3656, 0.1271, 0.5889], ["O", "2a", 0.3724, 0.8913, 0.8575], ["O", "2a", 0.4605, 0.042, 0.3515], ["N", "2a", 0.0427, 0.8194, 0.1021]], "relaxed_in": "r²SCAN+rVV10", "before_relaxation": {"source": "a measured one from the Crystallography Open Database", "space_group": "P2_1", "cell": {"a": 6.276, "b": 10.223, "c": 9.694, "beta": 100.41}, "sites": [["C", "2a", 0.0141, 0, 0.4018], ["C", "2a", 0.0918, 0.1335, 0.3586], ["C", "2a", 0.1015, 0.7052, 0.7232], ["C", "2a", 0.1067, 0.045, 0.8492], ["C", "2a", 0.1094, 0.5809, 0.1864], ["C", "2a", 0.1661, 0.7087, 0.163], ["C", "2a", 0.1801, 0.2634, 0.9286], ["C", "2a", 0.1857, 0.2056, 0.494], ["C", "2a", 0.1879, 0.9121, 0.8242], ["C", "2a", 0.2528, 0.1391, 0.9079], ["C", "2a", 0.2677, 0.1124, 0.2714], ["H", "2a", 0.033, 0.454, 0.684], ["H", "2a", 0.072, 0.21, 0.558], ["H", "2a", 0.096, 0.511, 0.53], ["H", "2a", 0.164, 0.656, 0.805], ["H", "2a", 0.212, 0.714, 0.668], ["H", "2a", 0.217, 0.523, 0.226], ["H", "2a", 0.22, 0.061, 0.19], ["H", "2a", 0.249, 0.291, 0.467], ["H", "2a", 0.285, 0.331, 0.969], ["H", "2a", 0.322, 0.741, 0.19], ["H", "2a", 0.332, 0.202, 0.263], ["H", "2a", 0.389, 0.111, 0.929], ["P", "2a", 0.4259, 0.995, 0.5066], ["O", "2a", 0.0305, 0.8334, 0.7586], ["O", "2a", 0.1925, 0.9255, 0.4766], ["O", "2a", 0.3653, 0.1319, 0.5717], ["O", "2a", 0.3741, 0.8791, 0.8551], ["O", "2a", 0.4487, 0.0409, 0.3517], ["N", "2a", 0.0254, 0.8004, 0.1055]]}}, "measured": ["Measured at an unlisted temperature: a = 6.276 Å, b = 10.223 Å, c = 9.694 Å and β = 100.41° (Organometallics, 2004; COD 4063169). The relaxed volume is 8.7% smaller. In the measured cell, the relaxed fractional coordinates put every atom but H within 0.21 Å of its measured place, and every H within 0.31 Å. A measured place of H is often rough, above all where it was found with X-rays, which hardly see H and put it too near the atom that it is bonded to."], "notes_on_the_results": {"notes": ["DFT reaches this structure both by itself and after a learned potential has taken the relaxation's first steps. No distortion of lower symmetry was looked for, except any that an order of spins or orbitals brings, so the crystal may be unstable against one.", "Its volume ends 9% smaller than in the measured structure from which it began. The calculation leaves out thermal and zero-point expansion.", "The strongest bonds, judged by their lengths, form separate C₁₁H₁₂PO₅N groups, and the shortest contact between those is H–H at 2.33 Å. Between atoms other than H it is C–N at 3.01 Å.", "No moments survive from a start with parallel spins.", "The band gap is direct, at the zone-boundary point k = (0.5, 0, −0.5). The valence bands are as high at a point near k = (0.03, 0.24, 0.48), to within 0.01 eV. Here k is in the reciprocal axes of the conventional cell."]}, "run_times": {"relaxation_and_ground_state": ["The learned potential PET-MAD, first guess at the structure, which DFT may not use (60 atoms): 29 s on 4 vCPUs (Intel Xeon).", "r²SCAN+rVV10 single point, 2 runs (60 atoms, 20 k-points, spin-polarised): 10 to 11 s each on 16 vCPUs (AMD EPYC).", "r²SCAN+rVV10 relaxation, 5 runs (60 atoms): from 8 s (20 k-points, 2 steps) to 38 s (20 k-points, 16 steps) on 16 vCPUs, summing to 94 s.", "r²SCAN+rVV10 single point with band energies, 3 runs (60 atoms, 20 k-points): from 13 s (bands at 32 k-points) to 58 s (bands at 75 k-points) on 16 vCPUs, summing to 87 s.", "Together these used 56 vCPU-minutes."]}}